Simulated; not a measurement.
{"formula": "AlN", "space_group": "P4_2/mnm", "property": "refractive index and optical absorption", "method": {"name": "r²SCAN by independent particles, moved to HSE06's gap, without excitons, local fields, phonons or spin–orbit coupling", "program": "dft", "known_error": "In our tests on 54 crystals with direct gaps over 1.2 eV, it missed the refractive index measured below the gap by 3% on average, while Abbe numbers were about a quarter too high, and absorption near the edge was often only half the measured."}, "notes": ["The remaining notes are on the crystal's structure and ground state.", "The gap in r²SCAN is typically 20 to 30% too narrow, by our tests."], "caution": "The crystal's structure or ground state is in some doubt; see the notes after the results.", "structure": {"cell": {"a": 5.286, "c": 3.1}, "sites": [["Al", "4f", 0.1768, 0.1768, 0], ["N", "4g", 0.1848, 0.8152, 0]], "relaxed_in": "r²SCAN", "starting_structure": "a calculated one from the Open Quantum Materials Database"}, "values": {"refractive_index_at_long_wavelengths": 1.97, "electronic_permittivity": 3.87, "refractive_index_at_589_nm": 2.0, "refractive_index_at_589_nm_by_polarisation": {"across c": 2.01, "along c": 1.98}, "birefringence_at_long_wavelengths": 0.021, "birefringence_at_589_nm": 0.024, "abbe_number": 44, "onset_of_direct_absorption_at_1_per_μm_eV": 5.33, "onset_above_band_gap_eV": 0.13, "onset_of_direct_absorption_at_10_per_μm_eV": 6.22, "direct_absorption_at_589_nm_per_μm": 0, "efficiency_of_an_ideal_solar_cell_0.5_μm_thick_by_direct_absorption_percent": 0.0}, "measured": ["Measured on AlN (P63mc): electronic permittivity 4.6.", "Measured on AlN (wurtzite, P63mc): refractive index 2.15 (300 K, infrared).", "Measured on AlN (hexagonal, P63mc): refractive index 2.11 (at 589 nm, in the basal plane).", "Measured on AlN (P63mc): refractive index 2.222 (at 500 nm, along c, 300 K).", "Measured on AlN (P63mc): refractive index 2.15 (at 413.3 nm).", "Measured on AlN (P63mc): refractive index 2.2 (at 400 nm, in the basal plane, 300 K).", "Measured on AlN (wurtzite, P63mc): refractive index 2.16 (at 1550 nm, along c).", "Measured on AlN (wurtzite, P63mc): refractive index 2.1 (at 555 nm, 300 K).", "Measured on AlN (P63mc): refractive index 2.2 (at 589 nm, along c)."], "ground_state": {"method": "r²SCAN", "program": "dft", "energy_above_hull_meV_per_atom": 33, "magnetic_order": "none"}, "notes_on_the_results": {"notes": ["Every transition is moved up by 0.72 eV, which makes the least direct gap 5.21 eV, as in HSE06. That is also its band gap, to within 0.02 eV.", "The transition across r²SCAN's least direct gap, at Γ, is forbidden or nearly so: its Kane energy 2|p|²/m is under 0.01 eV. The first transition at that point whose mean Kane energy is 1 eV or more lies 0.11 eV higher.", "Some polarisation reaches 1 per μm at 5.32 eV, and at 5.72 eV all of them do, a spread of 0.40 eV. By axis, it is first reached at 5.32 eV across c and 5.72 eV along c.", "Up to 12 eV, the mean ε₂, smoothed, has a peak of 7.5 at 9.8 eV.", "The onsets share the error of HSE06's gap. In our tests on crystals other than halides to which it gave 4 to 6 eV, HSE06 missed 14 measured band gaps by 0.4 eV on average, nearly always too narrow, and 28 edges of absorption by as much, either way.", "The remaining notes are on the crystal's structure and ground state.", "The crystal lies 33 meV per atom above another structure of this formula, a measured one (COD 9008860) in space group P6_3mc."]}, "run_times": {"this_property": ["HSE06 single point with band energies (8 atoms, 54 k-points, bands at 1 k-point): 7 s on 16 vCPUs (AMD EPYC).", "r²SCAN single point with independent-particle optics, 2 runs (8 atoms, 180 k-points): 4 s (1 k-point for the optics, 14 empty bands) and 15 s (22 empty bands) on 4 vCPUs (AMD EPYC).", "Together these used 3.1 vCPU-minutes."]}}